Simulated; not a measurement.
{"formula": "Sr6ON2F3", "space_group": "C2/m", "property": "plasma frequency and Fermi velocity", "method": {"name": "r²SCAN", "program": "The DFT code and BoltzTraP2 26.3.1", "known_error": "In our tests on 28 metals, its plasma frequencies missed the measured ones by 13% in the median and were mostly too high, most of all in the magnets Fe and FeSn, at 1.7 and 2.6 times the measured."}, "notes": ["These are the figures of the magnetic order that is given, and can change much with that order.", "The remaining notes are on the crystal's structure and ground state.", "Without a U, r²SCAN can turn an insulating oxide or halide with moments into a metal.", "r²SCAN can give a metal moments that are too large, or that the real one lacks, and can choose the wrong order."], "caution": "Some of these results are doubtful; see the notes after them.", "structure": {"cell": {"a": 6.389, "b": 11.588, "c": 6.483, "beta": 104.13}, "sites": [["Sr", "4i", 0.2858, 0, 0.7849], ["Sr", "8j", 0.2197, 0.1667, 0.2279], ["O", "2a", 0, 0, 0], ["N", "4g", 0, 0.3338, 0], ["F", "2d", 0, 0.5, 0.5], ["F", "4h", 0, 0.2299, 0.5]], "relaxed_in": "r²SCAN", "starting_structure": "a calculated one from the Alexandria database"}, "values": {"plasma_frequency_eV": null, "rms_fermi_velocity_1e5_m_per_s": null, "resistivity_times_mean_free_path_1e-16_ohm_m2": null, "spin_polarisation_of_current_percent": null}, "ground_state": {"method": "r²SCAN", "program": "dft", "energy_above_hull_meV_per_atom": 76, "magnetic_order": "ferromagnetic", "kind_of_order_is_decided_in_this_method": false}, "notes_on_the_results": {"notes": ["BoltzTraP2 interpolated the bands from 709 irreducible k-points. The sums over the Fermi surface are at 300 K, without spin–orbit coupling. The plasma frequency is Drude's, unscreened. All electrons are taken to have one mean free path λ, which isn't calculated. Correlations that make electrons heavier are left out. The figures below failed a check, so they are only a guide, and aren't given as values.", "The plasma frequency is 0.19 eV at 9° from [10−1], 0.17 at 10° from [101] and 0.16 along b, with a root mean square of 0.17. The root-mean-square velocity is 1.59 × 10⁵ m/s.", "The resistivity times λ is 2200 × 10⁻¹⁶ Ω m² at 8° from [10−1], 3300 at 9° from [101] and 4100 along b, with a harmonic mean of 3000. A product of over 999 isn't given as a value, since it is only rough, and the k-mesh's noise can make it far too low.", "The mean plasma frequency is 0.09 eV for the majority spin and 0.15 eV for the minority spin, which add in squares. In these sums the two spins have 0.01 and 0.00 states per eV and atom. With one relaxation time, the current's spin polarisation is 50%, in favour of the minority spin.", "With under 0.02 states per eV and atom at the Fermi level the sums are unsure, since the k-meshes may miss or misjudge such small pockets of carriers. The valence and conduction bands overlap by next to nothing, if at all, so the number of carriers depends strongly on the temperature.", "A plasma frequency under 0.2 eV may be mostly the k-mesh's noise.", "The remaining notes are on the crystal's structure and ground state.", "The magnetic order is undecided, since a rougher run with opposed spins, which are slight within the atomic spheres, ended near or below parallel spins and wasn't followed up."]}, "run_times": {"this_property": ["r²SCAN single point with band energies, 5 runs (12 atoms, 432 k-points, spin-polarised): from 22 s (bands at 104 k-points) to 45 s (bands at 709 k-points) on 16 vCPUs (AMD EPYC), summing to 2.9 min.", "BoltzTraP2, band interpolation and Boltzmann transport, 3 runs (12 atoms, 2 bands): from 2 s (104 irreducible k-points) to 4 s (709 irreducible k-points) on 4 vCPUs (AMD EPYC), summing to 8 s.", "Together these used 47 vCPU-minutes."]}}